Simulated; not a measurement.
{"material": "amorphous Ho₂Si₂O₇ on Si", "family": "amorphous insulators on silicon, germanium and other cubic channels", "design": {"channel": "Si", "host": "Si", "guest": "Ho", "share": 0.5, "nitrogen": 0}, "what": "one cell of amorphous Ho₂Si₂O₇", "formula": "Ho20O70Si20", "method": "Quenched from the melt with the learned potential PET-MAD, which also gave the vibrations, and relaxed with its cell in r²SCAN (our DFT code). The gap with vibrations is from one snapshot, so its difference from the gap at rest is noisy. A gap is at Γ. It passes over one filled level for every 20 anions, and up to as many empty ones that are spread over fewer than ten atoms. The optical permittivity is from r²SCAN in VASP.", "check_against_measurements": {"summary": "This method failed its check, against internal photoemission from one group on 12 channels and photoemission from seven groups on silicon. Between channels, a change in the insulator's conduction edge over the channel's valence edge was 0.68 eV off (root mean square), where 0.5 was allowed and predicting no change gives 0.70. A change of insulator was 0.69 eV off for electrons, against 0.64, and 0.87 for holes, against 0.92. Without silica, both were about twice as far off as predicting no change. Against internal photoemission, the conduction edges of insulators other than silica lay 0.5 eV too low on silicon, on average, and 0.5 eV too high on germanium. Barriers for holes were 0.7 eV too high on average, and Al₂O₃'s and HfO₂'s on silicon 0.9 to 2.3 eV too high. Nine of the alloy channels weren't compared, SiGe among them. The channel's gap, which the barrier for electrons subtracts, is unchecked, as are the density, the permittivity and the bonds.", "properties": {}}, "known_limit": "Where our DFT code holds a lanthanide's 4f shell in the core, it uses pslibrary's PAW files with an added f projector. That projector was set by agreement with VASP, so a repeat in VASP isn't wholly independent.", "caveats": ["The learned potential treated Ho as Y. DFT has Ho with its 4f shell in the core, so the edges leave out any 4f levels.", "By our own rule, a cell is partly crystallised if its cations' strongest Bragg peak is over half a perfect crystal's. Glassy ones have 0.15 to 0.4 of it, and some lie between.", "The hybrid's gaps of these glasses can miss those of real films by about 2 eV either way. Silica's is 9.9 eV against a measured 8.9 (Afanas'ev and Stesmans, 2000)."], "quench_ps": 13.8, "partly_crystallised": false, "density_g_cm3": 5.447, "optical_permittivity_zz": 2.902, "gap_ev": {"r2scan": 4.929, "hse06": 5.986, "dielectric_dependent_pbe0": 7.644, "dielectric_dependent_pbe0_with_vibrations": 7.442}, "cations": {"Ho": {"anions_around": 6.55, "median_bond_angstrom": 2.29}, "Si": {"anions_around": 4.0, "median_bond_angstrom": 1.626}}, "largest_force_left_ev_angstrom": 0.012, "structure_from_learned_potential": {"lattice_angstrom": [[11.567, 0.0, 0.0], [0.0, 11.567, 0.0], [0.0, 0.0, 11.567]], "sites_fractional": [["Ho", 0.5309, 0.5592, 0.4984], ["O", 0.8214, 0.7897, 0.4807], ["O", 0.2988, 0.3294, 0.2435], ["Ho", 0.4382, 0.916, 0.5253], ["O", 0.2976, 0.9535, 0.2163], ["O", 0.1331, 0.4415, 0.3682], ["O", 0.5209, 0.5322, 0.872], ["Si", 0.8122, 0.2194, 0.2111], ["O", 0.8022, 0.0549, 0.5187], ["O", 0.7275, 0.1247, 0.714], ["O", 0.1182, 0.746, 0.3555], ["O", 0.9405, 0.5714, 0.4603], ["O", 0.7254, 0.5947, 0.4757], ["O", 0.0983, 0.8801, 0.796], ["Si", 0.6816, 0.0749, 0.588], ["Ho", 0.3966, 0.6928, 0.8418], ["Si", 0.3194, 0.5027, 0.0854], ["O", 0.6195, 0.7155, 0.7996], ["Ho", 0.3563, 0.4069, 0.8403], ["Si", 0.2666, 0.5232, 0.5898], ["O", 0.4687, 0.0729, 0.8112], ["Ho", 0.7308, 0.8344, 0.6876], ["Ho", 0.9264, 0.8965, 0.9039], ["O", 0.0815, 0.0404, 0.6382], ["Si", 0.902, 0.7523, 0.1526], ["O", 0.9686, 0.4929, 0.7291], ["O", 0.3733, 0.1254, 0.6051], ["O", 0.6391, 0.4915, 0.0969], ["O", 0.3974, 0.8658, 0.7189], ["Si", 0.0803, 0.4102, 0.7375], ["Si", 0.0273, 0.1484, 0.3584], ["O", 0.331, 0.5606, 0.7114], ["O", 0.4808, 0.2913, 0.7364], ["O", 0.0681, 0.816, 0.5693], ["Ho", 0.6462, 0.8258, 0.9969], ["Ho", 0.9118, 0.1575, 0.6514], ["O", 0.845, 0.669, 0.2494], ["Si", 0.1712, 0.7626, 0.4861], ["O", 0.5228, 0.9837, 0.1824], ["O", 0.3641, 0.467, 0.5088], ["O", 0.229, 0.7521, 0.9202], ["Si", 0.4091, 0.946, 0.834], ["Ho", 0.7794, 0.4127, 0.0113], ["O", 0.8428, 0.6638, 0.661], ["O", 0.0417, 0.2753, 0.7401], ["Ho", 0.0447, 0.5815, 0.2943], ["Ho", 0.1011, 0.585, 0.9744], ["Si", 0.5621, 0.577, 0.1719], ["Si", 0.8456, 0.6545, 0.5155], ["O", 0.2584, 0.26, 0.4485], ["Ho", 0.8786, 0.9441, 0.3816], ["O", 0.0624, 0.0124, 0.3536], ["O", 0.6157, 0.9532, 0.6027], ["Si", 0.8898, 0.5967, 0.7787], ["Si", 0.0446, 0.9109, 0.669], ["Ho", 0.1287, 0.8875, 0.2136], ["O", 0.7097, 0.9298, 0.2923], ["Si", 0.183, 0.8823, 0.911], ["O", 0.7065, 0.9982, 0.0666], ["O", 0.2822, 0.2264, 0.7808], ["O", 0.5966, 0.1725, 0.5446], ["O", 0.17, 0.4212, 0.6274], ["O", 0.9663, 0.4333, 0.992], ["O", 0.1914, 0.5225, 0.1366], ["O", 0.8313, 0.7784, 0.0352], ["O", 0.8439, 0.2239, 0.0728], ["O", 0.0954, 0.9148, 0.0149], ["O", 0.2762, 0.8492, 0.4832], ["O", 0.3109, 0.5584, 0.9561], ["O", 0.4729, 0.8623, 0.926], ["O", 0.1053, 0.2321, 0.2807], ["O", 0.7189, 0.3029, 0.8717], ["Si", 0.4046, 0.1739, 0.7345], ["O", 0.0301, 0.6938, 0.126], ["O", 0.4316, 0.0754, 0.3657], ["Si", 0.196, 0.3243, 0.3404], ["Si", 0.6573, 0.0185, 0.1963], ["O", 0.7685, 0.5491, 0.8442], ["O", 0.9348, 0.8764, 0.2119], ["O", 0.8118, 0.3499, 0.2571], ["O", 0.4228, 0.5598, 0.1553], ["O", 0.1544, 0.4316, 0.8532], ["O", 0.1798, 0.2252, 0.0553], ["O", 0.5973, 0.3815, 0.475], ["O", 0.597, 0.7135, 0.1472], ["O", 0.2818, 0.9776, 0.8872], ["O", 0.3549, 0.3663, 0.041], ["O", 0.3851, 0.1531, 0.1446], ["Ho", 0.4536, 0.2491, 0.4522], ["Ho", 0.668, 0.7387, 0.3349], ["O", 0.6866, 0.1534, 0.2291], ["O", 0.6217, 0.5155, 0.6725], ["O", 0.8214, 0.3149, 0.5856], ["O", 0.5347, 0.7579, 0.4727], ["Ho", 0.1849, 0.196, 0.6076], ["O", 0.0198, 0.1976, 0.4881], ["Ho", 0.7792, 0.4115, 0.4326], ["Ho", 0.7435, 0.1185, 0.9118], ["Si", 0.2973, 0.2584, 0.1193], ["Ho", 0.6622, 0.321, 0.6823], ["O", 0.9258, 0.099, 0.8789], ["O", 0.8982, 0.1393, 0.2934], ["O", 0.5806, 0.5669, 0.3106], ["O", 0.9082, 0.9095, 0.7008], ["Ho", 0.0286, 0.2549, 0.956], ["O", 0.7411, 0.9171, 0.8562], ["O", 0.9618, 0.6818, 0.8593], ["Si", 0.6307, 0.5747, 0.7977], ["Si", 0.4027, 0.0406, 0.2314], ["O", 0.2009, 0.6346, 0.5376]]}, "structure_after_r2scan": {"lattice_angstrom": [[11.726, -0.034, -0.062], [-0.034, 11.433, 0.026], [-0.062, 0.026, 11.325]], "sites_fractional": [["Ho", 0.53, 0.5593, 0.4995], ["O", 0.8222, 0.791, 0.4808], ["O", 0.2972, 0.3252, 0.2447], ["Ho", 0.4398, 0.9171, 0.5235], ["O", 0.2963, 0.9529, 0.2172], ["O", 0.1405, 0.4465, 0.3717], ["O", 0.5205, 0.5387, 0.8729], ["Si", 0.8098, 0.2186, 0.2093], ["O", 0.8, 0.0555, 0.5166], ["O", 0.7289, 0.1273, 0.7127], ["O", 0.1195, 0.7469, 0.3528], ["O", 0.9387, 0.5717, 0.4592], ["O", 0.7241, 0.5966, 0.4778], ["O", 0.0989, 0.8838, 0.7976], ["Si", 0.6807, 0.0751, 0.5859], ["Ho", 0.3954, 0.6933, 0.8422], ["Si", 0.3212, 0.5031, 0.0883], ["O", 0.6287, 0.7187, 0.8005], ["Ho", 0.357, 0.4093, 0.8402], ["Si", 0.2687, 0.5199, 0.5861], ["O", 0.4694, 0.075, 0.8157], ["Ho", 0.7355, 0.8347, 0.6844], ["Ho", 0.9295, 0.8962, 0.9035], ["O", 0.0757, 0.042, 0.6344], ["Si", 0.9006, 0.7508, 0.1527], ["O", 0.9701, 0.4919, 0.7305], ["O", 0.3695, 0.1247, 0.6071], ["O", 0.6387, 0.4884, 0.091], ["O", 0.3981, 0.8674, 0.7174], ["Si", 0.0823, 0.4112, 0.739], ["Si", 0.0242, 0.1534, 0.359], ["O", 0.3338, 0.5605, 0.709], ["O", 0.4796, 0.2948, 0.7321], ["O", 0.072, 0.8131, 0.5696], ["Ho", 0.6497, 0.822, 0.9895], ["Ho", 0.9092, 0.164, 0.648], ["O", 0.8402, 0.6697, 0.251], ["Si", 0.1745, 0.7635, 0.4854], ["O", 0.5206, 0.9812, 0.1908], ["O", 0.3655, 0.4619, 0.5063], ["O", 0.2287, 0.7502, 0.9193], ["Si", 0.4103, 0.9461, 0.8364], ["Ho", 0.7827, 0.4101, 0.0142], ["O", 0.8434, 0.6624, 0.6632], ["O", 0.0432, 0.2746, 0.7438], ["Ho", 0.0443, 0.5814, 0.2975], ["Ho", 0.103, 0.585, 0.9763], ["Si", 0.565, 0.5733, 0.1698], ["Si", 0.8455, 0.654, 0.5158], ["O", 0.2527, 0.2549, 0.4505], ["Ho", 0.8784, 0.9448, 0.3797], ["O", 0.06, 0.0166, 0.354], ["O", 0.6169, 0.951, 0.6019], ["Si", 0.891, 0.5946, 0.7829], ["Si", 0.0442, 0.9102, 0.6678], ["Ho", 0.128, 0.8919, 0.2168], ["O", 0.7127, 0.9285, 0.2901], ["Si", 0.1845, 0.8822, 0.9134], ["O", 0.6959, 0.9974, 0.0615], ["O", 0.2845, 0.2287, 0.7851], ["O", 0.5931, 0.1714, 0.5434], ["O", 0.1714, 0.4195, 0.6274], ["O", 0.9674, 0.4319, 0.9922], ["O", 0.195, 0.5243, 0.1386], ["O", 0.8308, 0.78, 0.0328], ["O", 0.845, 0.2194, 0.07], ["O", 0.0979, 0.9138, 0.0185], ["O", 0.2778, 0.8516, 0.4833], ["O", 0.3153, 0.5607, 0.9572], ["O", 0.4745, 0.8594, 0.928], ["O", 0.0976, 0.2402, 0.2781], ["O", 0.721, 0.303, 0.8711], ["Si", 0.4041, 0.1759, 0.7369], ["O", 0.0242, 0.6871, 0.1263], ["O", 0.4276, 0.0775, 0.3698], ["Si", 0.1945, 0.3251, 0.3411], ["Si", 0.6535, 0.017, 0.1952], ["O", 0.7701, 0.5475, 0.8481], ["O", 0.9369, 0.8765, 0.2109], ["O", 0.8074, 0.3529, 0.2481], ["O", 0.4264, 0.5544, 0.1615], ["O", 0.1578, 0.4354, 0.8554], ["O", 0.1792, 0.2209, 0.054], ["O", 0.5927, 0.3813, 0.4757], ["O", 0.5979, 0.7119, 0.1447], ["O", 0.2849, 0.9765, 0.89], ["O", 0.3527, 0.3656, 0.0396], ["O", 0.3865, 0.1518, 0.141], ["Ho", 0.4461, 0.2509, 0.4586], ["Ho", 0.668, 0.7382, 0.3347], ["O", 0.6856, 0.1534, 0.2274], ["O", 0.622, 0.5153, 0.6735], ["O", 0.8157, 0.3182, 0.5791], ["O", 0.5331, 0.7573, 0.4695], ["Ho", 0.1828, 0.1942, 0.6127], ["O", 0.018, 0.2045, 0.4902], ["Ho", 0.7661, 0.4149, 0.4246], ["Ho", 0.7478, 0.1169, 0.9108], ["Si", 0.2964, 0.2554, 0.1172], ["Ho", 0.6604, 0.3203, 0.6805], ["O", 0.9267, 0.098, 0.8784], ["O", 0.8954, 0.1414, 0.2951], ["O", 0.5895, 0.5614, 0.311], ["O", 0.9106, 0.9044, 0.6999], ["Ho", 0.0263, 0.2529, 0.9585], ["O", 0.747, 0.9193, 0.8531], ["O", 0.9641, 0.6814, 0.8632], ["Si", 0.6329, 0.5761, 0.8004], ["Si", 0.4011, 0.04, 0.2329], ["O", 0.2045, 0.633, 0.5335]]}, "run_times": ["r²SCAN and HSE06 on the channel's crystal in our DFT code (8 atoms): 26 s on 16 vCPUs (Intel Xeon).", "melt, quench and vibrations of the glass with PET-MAD, 6 runs (110 atoms): 1,459 to 1,512 s each on 4 vCPUs (AMD EPYC).", "r²SCAN relaxation of the glass in our DFT code, 6 runs (110 atoms): 157 to 407 s each on 16 vCPUs (AMD EPYC, Intel Xeon).", "levels of the glass in our DFT code, once with HSE06 and twice with dielectric-dependent PBE0, 6 runs (110 atoms): 217 to 561 s each on 16 vCPUs (AMD EPYC, Intel Xeon).", "melt and quench of the insulator on the channel with PET-MAD, 10 runs (225 atoms): 557 to 1,465 s each on 16 vCPUs (AMD EPYC, Intel Xeon).", "r²SCAN relaxation of the stack in our DFT code, 10 runs (225 atoms): 136 to 339 s each on 16 vCPUs (AMD EPYC, Intel Xeon)."]}